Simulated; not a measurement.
{"formula": "Ag3AuO2", "space_group": "R-3m", "property": "refractive index and optical absorption", "method": {"name": "r²SCAN by independent particles, moved to HSE06's gap, without excitons, local fields, phonons or spin–orbit coupling", "program": "dft", "known_error": "In our tests on 54 crystals with direct gaps over 1.2 eV, it missed the refractive index measured below the gap by 3% on average, while Abbe numbers were about a quarter too high, and absorption near the edge was often only half the measured."}, "notes": ["The onsets share the error of HSE06's gap. In our tests on 80 compounds of Cu or Ag, HSE06 missed the measured gap by 0.35 eV on average, and was usually too narrow.", "The remaining notes are on the crystal's structure and ground state.", "r²SCAN puts Cu's and Ag's filled d levels too high, so such a compound's gap is typically 0.8 to 1.5 eV too narrow, and can close."], "caution": "Some of these results are doubtful; see the notes after them.", "structure": {"cell": {"a": 7.059, "c": 7.408}, "sites": [["Ag", "9d", 0.5, 0, 0.5], ["Au", "3b", 0, 0, 0.5], ["O", "6c", 0, 0, 0.2296]], "relaxed_in": "r²SCAN", "starting_structure": "a calculated one, made by putting other elements into a structure from the Materials Project or the Crystallography Open Database and relaxing it with the learned potential PET-OMat"}, "values": {"refractive_index_at_long_wavelengths": 2.51, "electronic_permittivity": 6.31, "refractive_index_at_589_nm": 2.68, "refractive_index_at_589_nm_by_polarisation": {"across c": 2.67, "along c": 2.7}, "birefringence_at_long_wavelengths": 0.093, "birefringence_at_589_nm": 0.024, "abbe_number": null, "onset_of_direct_absorption_at_1_per_μm_eV": 1.62, "onset_above_band_gap_eV": 0.04, "onset_of_direct_absorption_at_10_per_μm_eV": 3.29, "direct_absorption_at_589_nm_per_μm": 1.9, "efficiency_of_an_ideal_solar_cell_0.5_μm_thick_by_direct_absorption_percent": 26.2}, "ground_state": {"method": "r²SCAN", "program": "dft", "energy_above_hull_meV_per_atom": 21, "magnetic_order": "none"}, "notes_on_the_results": {"notes": ["Every transition is moved up by 0.90 eV, which makes the least direct gap 1.61 eV, as in HSE06. The band gap in HSE06 is 1.57 eV, and without phonons nothing is absorbed between the two.", "The transition across r²SCAN's least direct gap, at Γ, is forbidden or nearly so: its Kane energy 2|p|²/m is under 0.01 eV. The first transition at that point whose mean Kane energy is 1 eV or more lies 1.56 eV higher.", "The polarisations' onsets lie close together: their spread, from where one reaches 1 per μm to where all do, is 0.03 eV.", "Up to 9 eV, the mean ε₂, smoothed, has peaks of 13 at 4.5 eV and 8.4 at 5.4 eV.", "Light of 589 nm lies above the direct gap, so the index there is the real part of a complex one, which we haven't tested and which can change fast with the wavelength. The mean index rises by 0.1690 from 656 to 486 nm, for an Abbe number of 9.9, which doesn't count, since the crystal absorbs at or near those wavelengths.", "Sunlight (AM1.5G) offers 26.4 mA/cm² above the band gap of 1.57 eV, of which a film 500 nm thick on a mirror, with no reflection at its front, absorbs 22.4. With only the radiative loss of a perfect absorber with that gap, a film's efficiency would be 26.2%. That is as uncertain as the absorption near the edge.", "The shift exceeds the gap that it corrects, so the strength of the absorption near the edge is uncertain. If p, d or f levels of Au form a band edge, spin–orbit coupling mixes them, which can brighten a weak or forbidden transition, though not one that parity forbids.", "Spin–orbit coupling, which is left out, widens the least direct gap by 0.07 eV, and may move the onsets by as much."]}, "run_times": {"this_property": ["HSE06 single point with band energies (6 atoms, 175 k-points, bands at 2 k-points): 14 s on 16 vCPUs (AMD EPYC).", "r²SCAN single point with independent-particle optics, 2 runs (6 atoms, 320 k-points): 12 s (1 k-point for the optics, 9 empty bands) and 3.7 min (22 empty bands) on 4 vCPUs (AMD EPYC).", "Together these used 19 vCPU-minutes."]}}